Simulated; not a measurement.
{"formula": "C7H3Cl2NO", "space_group": "P-1", "property": "orbital make-up of the electronic states", "method": {"name": "r²SCAN+rVV10, with Löwdin's projections of the states", "program": "our DFT code", "known_error": "In our tests on 61 crystals, our DFT code and VASP agreed within 0.05 eV on a centre and 1 point on a share nine times in ten, but another choice of orbitals often changes a share by 10 to 60% of itself, and typically moves a centre by 0.1 eV, or by 0.3 for an early metal's d and 0.7 for a metal's p."}, "notes": ["Our DFT code projects the states on free atoms' orbitals, made orthogonal by Löwdin's method, and our own script averages over energy, so counts and shares are approximate.", "A shell's centre is the mean energy of the middle 80% of its filled states, over all its element's atoms, and its marks are the means around their 10% and 90% points. Its count includes its share of the bonds, so a formally empty shell has one too.", "Energies are from the valence-band top, and states are counted down to −12 eV. A shell may have gaps between its marks, so its centre is a mean and needn't be a level. Weight in a distant band can pull a mark far out, and the centre too.", "The shares of the highest filled and the lowest empty state are means over any states that are degenerate with them. Those within 0.3 eV can differ, since a flatter band nearby can outweigh that state.", "The rest of the states lies in shells that aren't named, such as most elements' outer s, or in no orbital, as between the atoms.", "The remaining notes are on the crystal's structure and ground state.", "In a crystal of molecules, the gap in r²SCAN+rVV10 was typically 35 to 45% narrower than by G₀W₀ in our tests."], "caution": "Some of these results are doubtful; see the notes after them.", "values": {"filled_shells": {"C 2p": {"electrons_per_atom": 2.6, "centre_eV": -5.37, "lower_mark_eV": -10.0, "upper_mark_eV": -1.2}, "H 1s": {"electrons_per_atom": 0.6, "centre_eV": -6.78, "lower_mark_eV": -10.5, "upper_mark_eV": -4.0}, "O 2p": {"electrons_per_atom": 4.7, "centre_eV": -5.2, "lower_mark_eV": -10.0, "upper_mark_eV": -1.9}, "N 2p": {"electrons_per_atom": 3.5, "centre_eV": -3.56, "lower_mark_eV": -5.0, "upper_mark_eV": -2.0}, "Cl 3p": {"electrons_per_atom": 5.0, "centre_eV": -3.31, "lower_mark_eV": -6.6, "upper_mark_eV": -1.4}}, "shares_within_0.3_eV_of_the_valence_band_top_percent": {"C 2p": 54, "O 2p": 20, "Cl 3p": 16, "N 2p": 8, "the rest": 1}, "shares_within_0.3_eV_of_the_conduction_band_bottom_percent": {"C 2p": 74, "N 2p": 16, "O 2p": 5, "Cl 3p": 1, "the rest": 4}, "shares_of_the_highest_filled_state_percent": {"C 2p": 55, "O 2p": 19, "Cl 3p": 14, "N 2p": 10, "the rest": 2}, "shares_of_the_lowest_empty_state_percent": {"C 2p": 73, "N 2p": 19, "O 2p": 5, "the rest": 4}}, "structure": {"cell": {"a": 7.139, "b": 8.918, "c": 12.017, "alpha": 78.49, "beta": 75, "gamma": 73.76}, "sites": [["C", "2i", 0.1144, 0.2554, 0.143], ["C", "2i", 0.1445, 0.4057, 0.1215], ["C", "2i", 0.1758, 0.0005, 0.0773], ["C", "2i", 0.1997, 0.1566, 0.0569], ["C", "2i", 0.235, 0.1707, 0.435], ["C", "2i", 0.2428, 0.0112, 0.4577], ["C", "2i", 0.2484, 0.4092, 0.4997], ["C", "2i", 0.2498, 0.2468, 0.5222], ["C", "2i", 0.2524, 0.465, 0.0142], ["C", "2i", 0.2636, 0.9233, 0.5667], ["C", "2i", 0.2745, 0.1623, 0.631], ["C", "2i", 0.2828, 0.0031, 0.6516], ["C", "2i", 0.3101, 0.2111, 0.9494], ["C", "2i", 0.3325, 0.3635, 0.9285], ["H", "2i", 0.0236, 0.2165, 0.225], ["H", "2i", 0.2218, 0.2351, 0.3499], ["H", "2i", 0.2173, 0.6761, 0.0508], ["H", "2i", 0.2572, 0.7193, 0.5316], ["H", "2i", 0.2909, 0.2207, 0.6974], ["H", "2i", 0.3763, 0.1345, 0.8829], ["O", "2i", 0.2672, 0.7713, 0.5945], ["O", "2i", 0.2815, 0.609, 0.9886], ["N", "2i", 0.16, 0.872, 0.0932], ["N", "2i", 0.2485, 0.5413, 0.4834], ["Cl", "2i", 0.0477, 0.5265, 0.229], ["Cl", "2i", 0.2351, 0.9128, 0.3496], ["Cl", "2i", 0.324, 0.8938, 0.7822], ["Cl", "2i", 0.4597, 0.4339, 0.7948]], "relaxed_in": "r²SCAN+rVV10", "starting_structure": "a measured one from the Crystallography Open Database"}, "ground_state": {"method": "r²SCAN+rVV10", "program": "our DFT code", "energy_above_hull_meV_per_atom": 298, "magnetic_order": "none"}, "notes_on_the_results": {"notes": ["What a shell has below the lowest energy that is counted, as in the 2s bands of N, O and F, is left out, so its count can be short. That limit may run through a band here, so the marks and centres of C 2p, H 1s and O 2p may depend on it.", "The remaining notes are on the crystal's structure and ground state.", "Its volume ends 5% smaller than in the measured structure from which it began. The calculation leaves out thermal and zero-point expansion."]}, "run_times": {"this_property": ["Our DFT code, r²SCAN+rVV10 single point with density of states (56 atoms, 36 k-points, 315-point k-mesh for the density of states): 2.8 min on 16 vCPUs (AMD EPYC)."]}}